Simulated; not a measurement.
{"formula": "Sc3SnB", "space_group": "Pm-3m", "property": "phonon-limited electrical resistivity", "method": {"name": "Harmonic phonons and their coupling to the electrons by linear response in r²SCAN, without spin–orbit coupling, and then the Boltzmann equation, whose result our own script scales to the converged plasma energy", "program": "dft", "known_error": "In our tests it gave 0.35 to 1.6 times the measured resistivities of 37 compounds, and typically 0.85 times."}, "notes": ["The mesh of phonons stands for a supercell 14 Å wide. The electrons' smearing of 0.4 eV, with which the phonons were calculated, can hide a weak charge-density wave. For the sums over the Fermi surface, the phonons and their coupling were interpolated onto a much denser mesh.", "The wire is a square one along an edge of the cubic cell, whose walls scatter every electron diffusely. Wires in other directions may differ: in our two tests on cubic metals, they gave up to 7% more in NiAl, and about twice as much in ReO₃.", "In our tests on 20 superconductors, λ in r²SCAN was typically 1.5 times the value inferred from experiment."], "caution": "Some of these results are doubtful; see the notes after them.", "values": {"resistivity_300K_microohm_cm": 58, "resistivity_rise_300K_percent_per_K": 0.42, "resistivity_77K_microohm_cm": 6.2, "resistivity_of_8nm_wire_along_best_of_three_axes_300K_microohm_cm": 130, "current_weighted_mean_free_path_300K_nm": 11, "drude_lifetime_300K_fs": 37, "electronic_thermal_conductivity_by_wiedemann_franz_300K_W_per_m_K": 13, "plasma_energy_eV": 1.5, "root_mean_square_fermi_speed_1e6_m_per_s": 0.26, "states_of_both_spins_at_fermi_level_per_eV_per_atom": 0.27, "electron_phonon_coupling_lambda": 0.16, "transport_electron_phonon_coupling": 0.16, "phonon_energy_below_which_half_of_the_transport_coupling_lies_meV": 21, "phonon_energy_below_which_half_of_the_resistivity_at_77K_lies_meV": 20}, "structure": {"cell": {"a": 4.647}, "sites": [["Sc", "3c", 0, 0.5, 0.5], ["Sn", "1a", 0, 0, 0], ["B", "1b", 0.5, 0.5, 0.5]], "relaxed_in": "r²SCAN", "starting_structure": "a measured one from the Crystallography Open Database"}, "ground_state": {"method": "r²SCAN", "program": "dft", "energy_above_hull_meV_per_atom": 0, "magnetic_order": "none"}, "notes_on_the_results": {"notes": ["The ground state is a semimetal, whose bands overlap by under 0.5 eV, so the values depend strongly on where the functional puts the bands' edges. Two such crystals that we compared with measurements got only about a third of their measured resistivities.", "The density of states is averaged over much less than 0.1 eV, and a mean over that range differs from it.", "In μΩ cm, the resistivity is 1207 times the transport coupling, λ_tr, over the square of the plasma energy in eV, times 0.86 for how fully 300 K excites the phonons, and times 0.82 for the rest: the current favours the states that scatter least, and the bands change within kT of the Fermi level. The rise with temperature and the value at 77 K are by Ziman's formula, which at 77 K lay 10 to 80% above the full Boltzmann equation in our tests.", "The mean free path isn't scaled to the converged plasma energy, and its convergence with the mesh for the Fermi surface wasn't checked. With an eighth of the points on the mesh for the Fermi surface, the resistivity comes out within 1%, and the wire's differs by under 1%. The density of states on the mesh for the Fermi surface is 7% above the converged one, so λ is probably about as much too high. The figure that is given for the states at the Fermi level is the converged one, and not the mesh's. There were 2 runs, in which the phonons' mesh, the k-points and the Fermi surface's mesh stood for supercells of the following widths. At 14, 42 and 102 Å, the Fermi surface wasn't well resolved, and λ was 0.16. The run at 14, 42 and 139 Å gave this result. The phonons' own mesh wasn't refined. The phonons were calculated directly at none of the wavevectors that would double the primitive cell, so an instability there could be missed.", "The remaining notes are on the crystal's structure and ground state.", "Its volume ends 5% larger than in the measured structure from which it began, which is beyond the usual error."]}, "run_times": {"this_property": ["r²SCAN single point, 2 runs (5 atoms): 4 s (5×5×5 k-mesh) and 4 s (864 k-points) on 4 vCPUs (Intel Xeon).", "r²SCAN relaxation (5 atoms, 500 k-points, 2 steps): 5 s on 4 vCPUs (Intel Xeon 6975P-C).", "r²SCAN DFPT electron–phonon coupling with its ground state, Boltzmann resistivity and Eliashberg equations (5 atoms, 9×9×9 k-mesh, 3×3×3 q-mesh, 22×22×22 fine k- and q-mesh): 8.7 min on 16 vCPUs (AMD EPYC).", "r²SCAN DFPT electron–phonon coupling with its ground state, Boltzmann resistivity and Eliashberg equations (5 atoms, 9×9×9 k-mesh, 3×3×3 q-mesh, 30×30×30 fine k- and q-mesh): 5.0 min on 60 vCPUs (AMD EPYC).", "Together these used 7.3 vCPU-hours."]}}